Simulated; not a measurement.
{"formula": "CsRb2Br3", "space_group": "Immm", "property": "band gap", "method": {"name": "HSE06, without phonons or spin–orbit coupling, but for the values that name the coupling", "program": "dft"}, "notes": ["The change that spin–orbit coupling makes to the gap is from HSE06 made self-consistent with it."], "structure": {"cell": {"a": 4.913, "b": 6.996, "c": 14.832}, "sites": [["Cs", "2a", 0, 0, 0], ["Rb", "4i", 0, 0, 0.3349], ["Br", "2d", 0.5, 0, 0.5], ["Br", "4j", 0.5, 0, 0.1759]], "relaxed_in": "r²SCAN+rVV10", "starting_structure": "a calculated one from the Alexandria database"}, "values": {"band_gap_eV": 5.51, "gap_type": "direct", "valence_top_at": "Γ", "conduction_bottom_at": "Γ", "least_direct_gap_eV": 5.51, "band_gap_with_spin_orbit_eV": 5.34, "least_direct_gap_with_spin_orbit_eV": 5.34}, "ground_state": {"method": "r²SCAN+rVV10", "program": "dft", "energy_above_hull_meV_per_atom": 22, "band_gap_eV": 4.83, "magnetic_order": "none"}, "notes_on_the_results": {"on_the_method": {"known_error": "In our tests on ten ionic halides to which it gave 4 to 6 eV, HSE06 was 1.1 to 2.6 eV narrower than the measured band gap."}}, "run_times": {"this_property": ["HSE06 single point with band energies, 2 runs (6 atoms, 32 k-points): 9 s (bands at 1 k-point) and 14 s (bands at 4 k-points) on 16 vCPUs (Intel Xeon).", "r²SCAN+SOC single point with band energies (6 atoms, 24 k-points, with a search for the band edges over many further k-points): 10 s on 16 vCPUs (Intel Xeon).", "HSE06+SOC single point (6 atoms, 32 k-points): 57 s on 16 vCPUs (Intel Xeon).", "r²SCAN single point, 2 runs (6 atoms): 10 s (48 k-points) and 13 s (144 k-points) on 4 vCPUs (Intel Xeon).", "r²SCAN single point with band energies, 2 runs (6 atoms, 48 k-points): 11 s (bands at 16 k-points) and 14 s (bands at 42 k-points) on 4 vCPUs (Intel Xeon).", "Together these used 27 vCPU-minutes."]}}